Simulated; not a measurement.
{"formula": "Li3Ni2Fe2O8", "space_group": "P-1", "property": "magnetic ground state among collinear orders", "method": {"name": "r²SCAN+U (U = 2.4 eV on Ni and 2.5 eV on Fe)", "program": "dft", "known_error": "On oxides and halides with a U in our tests, it told rightly whether a magnet has a net moment or is an antiferromagnet in 158 of 184, missed measured ordered moments by 0.3 μB on average, and gave an order to 10 of 11 that really have none. Its competing phases and elements may have used any of our builds. Put on one zero, their energies agreed within 0.13 meV per atom in nine of ten, but about one magnetic run in fifty ended in another state."}, "notes": ["The moments are spins alone, and a site's is that within a sphere whose radius is about 0.4 of its atom's shortest bond.", "A label such as Ni1 counts that element's sites, in the structure's order.", "In our tests on oxides, the gap in r²SCAN with a U missed measured ones by 0.5 eV on average, and was about as often too wide as too narrow."], "caution": "Some of these results are doubtful; see the notes after them.", "structure": {"cell": {"a": 5.793, "b": 5.775, "c": 5.799, "alpha": 118.91, "beta": 119.58, "gamma": 90.53}, "sites": [["Li", "1a", 0, 0, 0], ["Li", "1c", 0, 0.5, 0], ["Li", "1f", 0.5, 0, 0.5], ["Ni", "1d", 0.5, 0, 0], ["Ni", "1e", 0.5, 0.5, 0], ["Fe", "1g", 0, 0.5, 0.5], ["Fe", "1h", 0.5, 0.5, 0.5], ["O", "2i", 0.2595, 0.7227, 0.9777], ["O", "2i", 0.262, 0.2692, 0.4847], ["O", "2i", 0.2745, 0.7255, 0.5044], ["O", "2i", 0.2923, 0.2912, 0.0492]], "relaxed_in": "r²SCAN+U (U = 2.4 eV on Ni and 2.5 eV on Fe)", "starting_structure": "a calculated one from the Materials Project"}, "values": {"magnetic_order": "ferrimagnetic", "kind_of_order_is_decided_in_this_method": true, "net_moment_μB_per_formula_unit": 5.0, "magnetisation_T": 0.42, "site_moments_μB": {"Ni1": 1.66, "Ni2": 1.01, "Fe1": 3.96, "Fe2": -2.67, "O1": 0.08, "O2": 0.15, "O3": 0.14, "O4": 0.04}, "list_of_orders": [{"order": "the ground state's order (spins opposed in all of the Fe1–Fe2 pairs at 2.89 Å and none of the Ni1–Ni2 pairs at 2.90 Å)", "energy_meV_per_magnetic_atom": -25}, {"order": "spins opposed in all of the Fe1–Fe2 pairs at 2.89 Å and half of the Ni1–Ni2 pairs at 2.90 Å", "energy_meV_per_magnetic_atom": -23}, {"order": "spins opposed in all of the Fe1–Fe2 pairs at 2.89 Å and all of the Ni1–Ni2 pairs at 2.90 Å", "energy_meV_per_magnetic_atom": -21}, {"order": "Fe opposed to Ni", "energy_meV_per_magnetic_atom": -2.9}, {"order": "parallel spins", "energy_meV_per_magnetic_atom": 0}]}, "ground_state": {"method": "r²SCAN+U", "program": "dft", "energy_above_hull_meV_per_atom": 62}, "notes_on_the_results": {"notes": ["By their coarse meshes of k-points, the list's energies can be several meV off.", "Spins are opposed in all of the Fe1–Fe2 pairs at 2.90 Å and in all of the Fe2–Ni2 pairs at 2.90 Å.", "This is the lowest state found from 40 collinear starts. The list's distances and energies, per Ni or Fe atom, are from rougher runs with fewer k-points, on the structure relaxed from parallel spins. With the two compared states relaxed and with the full k-points, this state lies 28 meV per Ni or Fe atom below parallel spins. The list leaves out further states, from −21 up.", "The electrons with a U may settle in several states, and this is the lowest that a search found in this cell."]}}